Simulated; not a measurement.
{"film": "RhAl", "face": "RhAl(110)", "precursor": "RhCp(CO)2", "co_reactants": ["Al(N(CH3)2)3", "H2"], "abbreviations": {"CpH": "cyclopentadiene, C5H6", "Cp": "cyclopentadienyl, C5H5"}, "about": "A calculated cycle of thermal atomic layer deposition (ALD), in growth on one face of the film itself, so it says nothing of nucleation on another material. Its values are calculated, and use a measurement only where they say so. The precursor and the process may never have been tried, and volatility wasn't calculated. * marks an adsorbed species, (g) a gas and (s) a solid. Formulas show which atoms are joined, and no multiple bonds.", "caveat": "In rev-vdW-DF2's tests of this slab with Cl, CO and an adatom, a finer k-mesh than the energies' moved an energy of adsorption by up to 0.04 eV (2.3%), a wider cell (where the site was the same) by 0.009 eV (0.5%), and more held layers by 0.06 eV (3.7%), where the percentages are of those energies' mean size.", "series": ["Thermal ALD on RhAl(110) with Al(N(CH3)2)3 and then H2, in which the metal's precursor changes", "Thermal ALD on RhAl(110) from RhCp(CO)2, in which the co-reactant changes", "Thermal ALD from RhCp(CO)2 and Al(N(CH3)2)3 and then H2, in which the film or its face changes"], "conditions": "RhCp(CO)2 at 10 Pa for 2 s, then Al(N(CH3)2)3 at 100 Pa for 10 s, then H2 at 100 Pa for 10 s, each followed by 5 s in vacuum. Single Al(N(CH3)2)3 units are in equilibrium with larger molecules, which are taken to land as such units with no barrier.", "method": {"slab": "The slab was cut from the crystal at rev-vdW-DF2's lattice (a = 2.990 Å), and is 6.4 Å thick, with its lowest 50% of atoms held and Al and Rh outermost. In rev-vdW-DF2 it had the lowest surface energy of 8 endings of 5 low-index faces that aren't polar, each in its smallest cell, at chemical potentials midway between those of the film's equilibria with its two neighbouring solids.", "dft": "Plane-wave PAW DFT in our DFT code. Each adsorbed fragment and each step was calculated alone on a slab about 11 to 14 Å wide. Learned potentials proposed poses and paths, and rev-vdW-DF2 gave the structures and the adsorbates' harmonic vibrations. r²SCAN+rVV10, optB88-vdW and RPBE are single points on those. optB88-vdW is close kin to rev-vdW-DF2, so their agreement shows little. RPBE has no dispersion, and can leave a molecule unbound on those structures, which acts as a false barrier to its landing, so its kinetics means little for bulky precursors.", "network": "The steps were listed by rule: the loss of each ligand, the scissions of small fragments, chosen transfers of H and of ligands, and the ways to volatile products. A step outside that list may be faster. A metal complex or silane that any of our cycles doses is taken only in the pose in which it lands, even where a step makes it on the face. Some have a form that is lower by 0.2 to about 2 eV, so such a step can be far too slow. A larger ligand breaks down only by the one or two routes that a rough search with the learned potential PET-MAD found easiest, and takes H in one order. That choice matters: for one Ru precursor, adding other cycles' carbon fragments cut the growth 7 to 600 times, and the precursor's own deposition thousands of times. The co-reactant by itself runs on all this cycle's steps, which depend on the precursor's ligands, so its own deposit, and whether growth counts as self-limited, can differ greatly between cycles on one face.", "rates": "Harmonic transition-state theory, on the adsorbates' own modes less a saddle's lowest, with those under 50 cm⁻¹ raised to that, and ideal gases with their full entropy. There's no tunnelling, and equivalent paths count once. Diffusion and a molecule's landing in its adsorbed state are assumed to have no barrier. An atom joins or leaves a solid, with no barrier, as a bare adatom. On a flat face a lone one usually lies well above the solid, so the last ligand may leave more easily at a real step or island. A metal atom can also do so with one of the face's O, as at a kink, and in a further run with one halogen. Either can give etching, which may or may not be real. Where DFT's layers of a compound film's own elements, or of Al or Zn, gather into islands, atoms also pass straight between those and the solids, which can speed etching as well as growth, though a step's values are a lone adatom's. Other atoms first have to leave theirs.", "simulation": "Our own mean-field rate equations, with 15 sites a nm² and nothing fitted to measurements, ran from the clean face for up to 100 cycles. Residues can go on building up for thousands, so even a growth that isn't marked as still changing may later fall, or stop. By-products never return, one with a metal, Si or B but no C or H leaves no faster than its vapour pressure in that functional allows (where it isn't also a reactant, and the calculated solids and 100 Pa of O2 can make it up; RPBE's is often many powers of ten above the others', and can give false etching), and the face keeps its structure. In a cycle, residues stay on top and block the face, and a solid that their chemical potentials favour is only noted. The precursor was also run by itself, on the steps that all its cycles on this face share, and once more with its metal's carbides, nitrides, oxides and phosphides free to grow and one atomic layer of the film within reach. Any carbon of its own can also become graphite, with no barrier, in a third such run, and in no other. In those three its own O, and its N except on a nitride, are crowded as its other fragments are. No other solid has a surface of its own, so the model can miss the growth of an oxide that ends a real window. The cycles ended sooner only where they repeated exactly, or were very slow to integrate. Any others are marked as still changing if their deposit varied by over 5% plus 0.005 atoms a nm² in the last 30, unless they swing. A swing's mean can depend on the time steps. The metal and each calculated compound of the film's two elements can grow, with no barrier to nucleation or to mixing, though a bare metal atom reaches a compound only through its pure solid, and one atomic layer of the earlier film can react in each cycle, or in the whole of a reactant's run by itself. Many windows rest on that depth. Bare foreign adatoms that are under 1e-20 a site name no solid, unless the face also holds islands of them, or bare carbon chains.", "crowding": "A fragment's binding weakens as in DFT's layers of it, or of one with the same two or more atoms other than H, and steeply beyond the densest, which a small cell can make too sharp for a large ligand. Any other, and NH3, is raised by the layer's spreading pressure times its van der Waals footprint, and if it's volatile by at most its binding. Any attraction in DFT's layers is left out, unless single atoms gather into islands. A gas with a calculated vapour pressure counts as volatile above 1e-4 Pa, a sharp switch that can itself start or stop the growth. Only this cycle's own layers lend their curves, so another cycle on this face may crowd the same fragment differently. A molecule that may lie on top of the layer takes almost no room, so one that evaporates slowly can pile up past a layer. A metal complex's saddle is raised as its reactants are, and any other by the mean of its two sides. There are no hydrogen bonds between unlike species, so NH3 and H2O are hindered too much. In 5678 of our rev-vdW-DF2 calculations of a fragment or a saddle in a layer of another, made after this rule was chosen, the mean rise was 0.52 eV, and 0.80 eV by this rule, whose mean error was 0.50 eV (77% of the rises' mean size). 40% of those layers were of O, CO, Cl or F, and 75% on pure metals. A full layer can jam, since a step's products need their whole size in it, which can give a false lack of growth. Growth can be very sensitive to those sizes: making one residue 7% smaller cut one cycle's a hundredfold, and giving fragments that differ only in H their own sizes, in place of one, moved some onsets by over 200 K, in several functionals alike. The model also assumes that H crowds only H, that bare metal atoms crowd only each other, that a co-reactant's own O, N, halogen, Si, B, Al or Zn species crowd only each other (but for O beside a halide or oxide precursor), and that all the rest crowd each other. In DFT's layers those groups do crowd each other. The assumption stands in for a real layer's defects and for reactions on top of it, so the groups' amounts can add up to more than a real face holds. One further run has a single group. Where a layer was calculated in two cells, and its lone fragment binds more strongly in the wider one than in the narrower, that gain is left out, as is any smaller repulsion."}, "checks_against_measurements": ["This model missed our pass mark against published processes (70% of each outcome right, and temperatures within 50 K, better than guessing their median and 75% in order). So did an earlier version, whose cases guided its changes. It ran at its own doses, on flat faces, and is fitted to no case, but wasn't built blind to any. Growth counted, self-limited or not, at any temperature that the paper tried, unless one foreign solid stayed favoured. The figures are rev-vdW-DF2's. Its new cases are too few for a pass. Of 6 processes that grew the metal, it grew it in 3, but all of those are just old cases with one more dose. In 6 that grew an oxide or a nitride, it grew no metal, but nothing else either. For 7 precursors, its temperatures of decomposition were a mean 219 K from the published ones (42% of the absolute temperature; +162 K with its sign), or 120 K (23%; +40 K) if their carbon can become graphite, against 85 K for guessing their median. Many of the published ones are only upper bounds, and one is disputed. On the old cases, which are no test of the changes, it grew the metal in 19 of the 24 that did (RPBE in 4, and rev-vdW-DF2 in 2 if every adsorbate crowds every other), and wrongly in 3 of the 11 that didn't. It was off by 78 K (16%; +58 K) in 18 lowest reported temperatures of growth, against 47 K for guessing, and by 267 K (50%; +255 K) in 8 of decomposition, or 126 K (24%; +37 K) with graphite, against 86 K. Temperatures outside 50 to 650 °C count as those ends, and without graphite 9 of the 15 precursors didn't decompose below 650 °C. Most of the processes that grew the metal burn the ligands of Ru, Rh or Ir, and none confirms the model's growth from a chloride, or of a silicide or an aluminide.", "Against the tabulated enthalpies of 26 whole reactions of 12 precursors (halides, carbonyls and RuO₄), for each molecule of precursor, the mean absolute error was 1.57 eV (47% of the mean size) in rev-vdW-DF2, 1.59 (47%) in r²SCAN+rVV10, 1.94 (57%) in optB88-vdW and 1.76 (52%) in RPBE. Every one was too far uphill in every method, so the methods' spread doesn't show this error. VASP repeated three of them in all but RPBE, and was a further 0.05 to 0.36 eV uphill (2% to 13% of the error). In rev-vdW-DF2, 93 differences between them of over 0.3 eV (5.1 on average) were 15% off, and 95% had the right sign. So rev-vdW-DF2 missed our pass mark (0.5 eV and 15%). For 3 that burn two precursors' ligands, the mean absolute error was 5.53 eV (8.9% of the mean size) in rev-vdW-DF2, 4.46 (7.1%) in r²SCAN+rVV10, 5.67 (9.1%) in optB88-vdW and 4.88 (7.8%) in RPBE. So rev-vdW-DF2 missed our pass mark (the same).", "Against 15 barriers of small molecules on Ru, Rh, Ir and NiAl, derived from measurements (three are those of functionals that match molecular beams, one of them RPBE), the mean absolute error was 0.41 eV (46% of the mean size) in rev-vdW-DF2, 0.50 (55%) in r²SCAN+rVV10, 0.35 (39%) in optB88-vdW and 0.16 (18%) in RPBE. On average rev-vdW-DF2 put the 7 from the gas 0.56 eV (77%) too low, the 5 splittings on the surface 0.29 eV (31%) too low and the 3 recombinations 0.28 eV (22%) too high. In rev-vdW-DF2, 29 differences between them of over 0.2 eV (0.87 on average) were 58% off, and 86% had the right sign. So rev-vdW-DF2 missed our pass mark (0.2 eV and 25%, with differences under 50% off and 85% right in sign). RPBE met it. Trends between faces are barely tested. No measured case had a halogen, a precursor or a large ligand, or was on Mo or a silicide.", "Against 9 binding energies of H, O and small molecules on Ru, Rh and Ir, derived from measurements, the mean absolute error was 0.33 eV (29% of the mean size) in rev-vdW-DF2, 0.49 (43%) in r²SCAN+rVV10, 0.33 (29%) in optB88-vdW and 0.29 (25%) in RPBE. In rev-vdW-DF2, all of them were too strong. RPBE's error is mostly that of NH₃ and two alkanes, which it binds too weakly or not at all. In rev-vdW-DF2, 7 differences between them of over 0.2 eV (0.61 on average) were 25% off, and 100% had the right sign. So rev-vdW-DF2 missed our pass mark (0.2 eV and 25%, with differences under 50% off and 85% right in sign). Trends between faces are barely tested. No measured case had a halogen, a precursor or a large ligand, or was on Mo or a compound."], "this_network": {"fragments": 107, "steps": {"with a saddle": 158, "with no saddle on their lowest proposed path": 3, "with an estimated top": 1}, "layers": 21}, "how_steps_are_given": "Each functional's list is the reaction energy and the barrier (electronic, in eV), and log10 of the rate constant per second at 200, 300 and 400 °C. All are for the bare face, and count from reactants that lie apart, so crowding changes them. A rate is the constant times each reactant's coverage, and a landing's is for one site at its dose's pressure. The bonds and the prefactor are rev-vdW-DF2's, and the prefactor goes with the electronic barrier at 300 °C. The lists of fastest steps rank only scissions, chosen transfers and desorption, and not additions or most other reverse steps, which may be faster.", "cycle": {"simulation": "rev-vdW-DF2's at 275 °C", "outcome": "self-limited growth", "its mean cycle's balance for each Rh atom, to two figures, without traces but with side reactions, which an endless supply of gas can make huge": "0.39 [Al(N(CH3)2)3]2(g) + 0.57 Al(N(CH3)2)3(g) + RhCp(CO)2(g) → 0.99 RhAl(s) + 0.23 Al(N(CH3)2)2Cp(g) + 0.1 AlCp(g) + 0.67 CpH(g) + 0.079 HN(CH3)2(g) + 2.7 CH3NCH2(g) + 0.12 C2H4(g) + 0.092 C2H2(g) + 0.79 HCN(g) + 2 CO(g) + 1.9 H2(g) + 0.31 CH4(g)", "route": "One closed route along that cycle's net flows, for one unit of RhAl. Others run beside it, so its net reaction needn't be the balance. On balance this route takes up no H2.", "net": {"reaction": "1/2 [Al(N(CH3)2)3]2(g) + RhCp(CO)2(g) → RhAl(s) + CpH(g) + 3 CH3NCH2(g) + 2 CO(g) + H2(g)", "electronic energy, and free energy at 200, 300 and 400 °C with each gas at 1 bar, in eV": {"rev-vdW-DF2": [4.5, -0.12, -0.96, -1.79], "r²SCAN+rVV10": [4.96, 0.33, -0.5, -1.34], "optB88-vdW": [4.65, 0.03, -0.81, -1.64], "RPBE": [3.15, -1.48, -2.31, -3.15]}, "agreement": "The functionals agree on the sign at 300 °C, where they differ by up to 1.81 eV, or 158% of its mean size.", "by_other_methods": {"about": "Enthalpy at 298 K, partly from measurement. The gases and the solid's free atoms are in each method, in Gaussians, with rev-vdW-DF2's vibrations. The atoms condense by their elements' measured enthalpies of sublimation (CRC Handbook, 2000), and a compound forms from its elements in rev-vdW-DF2. It has no spin–orbit coupling, whose lowering of a heavy atom would put deposition further downhill. No rate or simulation uses it. Against the tabulated enthalpies of 12 reductions of gaseous halides and oxides by H₂, the mean absolute error was 0.46 eV (20% of the mean size) in ωB97M-V, 0.55 (23%) in ωB97M(2) and 0.35 (15%) in CCSD(T). So ωB97M-V missed our pass mark (0.5 eV and 15%). On the 26 reactions by which the slabs' methods were checked, the mean absolute error was 0.72 eV (21% of the mean size) in ωB97M-V, 0.85 (25%) in ωB97M(2) and 0.32 (9.4%) in CCSD(T). On the 3 that burn ligands, the mean absolute error was 1.68 eV (2.7% of the mean size) in ωB97M-V, 1.68 (2.7%) in ωB97M(2) and 0.32 (2.1%) in CCSD(T) (on the 1 that gave a value). No scored case had Rh or Ir.", "enthalpy_at_25_°C_eV": {"ωB97M-V": 3.45, "ωB97M(2)": 4.13}}}, "doses": [{"dose": "RhCp(CO)2", "sum": "RhCp(CO)2(g) → Rh(s) + cyclo[CCCHCHCH]* + 2 CO(g) + H2(g)", "steps": [{"step": "RhCp(CO)2(g) → RhCp(CO)2*", "rev-vdW-DF2": [-2.64, 0.0, 3.7, 3.7, 3.7], "r²SCAN+rVV10": [-2.98, 0.0, 3.7, 3.7, 3.7], "optB88-vdW": [-2.59, 0.0, 3.7, 3.7, 3.7], "RPBE": [-1.05, 0.0, 3.7, 3.7, 3.7]}, {"step": "RhCp(CO)2* → RhCp(CO)* + CO*", "rev-vdW-DF2": [-0.67, 0.26, 10.2, 10.7, 11.0], "r²SCAN+rVV10": [-0.73, 0.23, 10.5, 10.9, 11.2], "optB88-vdW": [-0.7, 0.23, 10.4, 10.9, 11.2], "RPBE": [-0.8, 0.17, 11.1, 11.4, 11.7], "bonds_at_the_saddle": "Rh–C 3.04 Å", "log10_prefactor": 12.9}, {"step": "RhCp(CO)* → Rh(Cp)* + CO*", "rev-vdW-DF2": [-0.04, 0.5, 7.8, 8.7, 9.3], "r²SCAN+rVV10": [-0.06, 0.51, 7.6, 8.5, 9.2], "optB88-vdW": [-0.05, 0.51, 7.6, 8.6, 9.2], "RPBE": [-0.23, 0.5, 7.7, 8.6, 9.3], "bonds_at_the_saddle": "Rh–C 2.92 Å", "log10_prefactor": 13.1}, {"step": "Rh(Cp)* → Rh(cyclo[CCHCHCHCH])* + H*", "rev-vdW-DF2": [0.7, 1.34, -0.3, 1.9, 3.5], "r²SCAN+rVV10": [0.66, 1.36, -0.5, 1.8, 3.4], "optB88-vdW": [0.84, 1.47, -1.7, 0.8, 2.5], "RPBE": [1.01, 1.65, -3.5, -0.7, 1.2], "bonds_at_the_saddle": "C–H 1.64 Å", "log10_prefactor": 13.7}, {"step": "Rh(cyclo[CCHCHCHCH])* → Rh* + cyclo[CCHCHCHCH]*", "rev-vdW-DF2": [0.59, 0.68, 6.0, 7.2, 8.0], "r²SCAN+rVV10": [0.71, 0.74, 5.3, 6.6, 7.6], "optB88-vdW": [0.45, 0.59, 6.8, 7.9, 8.7], "RPBE": [0.68, 0.72, 5.5, 6.8, 7.7], "bonds_at_the_saddle": "Rh–C 2.71 Å", "log10_prefactor": 13.1}, {"step": "cyclo[CCHCHCHCH]* → cyclo[CCCHCHCH]* + H*", "rev-vdW-DF2": [-0.15, 0.58, 8.2, 9.1, 9.8], "r²SCAN+rVV10": [-0.29, 0.52, 8.9, 9.7, 10.3], "optB88-vdW": [-0.07, 0.65, 7.5, 8.5, 9.3], "RPBE": [-0.25, 0.49, 9.2, 10.0, 10.5], "bonds_at_the_saddle": "C–H 1.59 Å", "log10_prefactor": 14.2}, {"step": "CO* → CO(g)", "times": "2", "rev-vdW-DF2": [1.88, 1.88, -3.6, -0.3, 2.0], "r²SCAN+rVV10": [2.06, 2.06, -5.5, -1.9, 0.7], "optB88-vdW": [1.81, 1.81, -2.9, 0.3, 2.5], "RPBE": [1.52, 1.52, 0.2, 2.9, 4.7], "log10_prefactor": 16.3}, {"step": "2 H* → H2*", "rev-vdW-DF2": [0.47, 0.48, 7.8, 8.9, 9.7], "r²SCAN+rVV10": [0.49, 0.49, 7.6, 8.8, 9.6], "optB88-vdW": [0.45, 0.48, 8.0, 9.1, 9.9], "RPBE": [0.43, 0.45, 8.3, 9.3, 10.0], "bonds_at_the_saddle": "H–H 1.18 Å", "log10_prefactor": 13.2}, {"step": "H2* → H2(g)", "rev-vdW-DF2": [0.52, 0.52, 9.4, 10.3, 10.9], "r²SCAN+rVV10": [0.71, 0.71, 7.3, 8.5, 9.4], "optB88-vdW": [0.41, 0.41, 10.5, 11.2, 11.6], "RPBE": [0.3, 0.3, 11.7, 12.1, 12.5], "log10_prefactor": 14.8}, {"step": "Rh* → Rh(s)", "reaction_energy_eV": {"rev-vdW-DF2": -1.04, "r²SCAN+rVV10": -1.07, "optB88-vdW": -0.93, "RPBE": -0.76}}]}, {"dose": "Al(N(CH3)2)3", "sum": "Rh(s) + 1/2 [Al(N(CH3)2)3]2(g) → RhAl(s) + 3 CH3NCH2(g) + 3/2 H2(g)", "steps": [{"step": "[Al(N(CH3)2)3]2(g) → 2 Al(N(CH3)2)3*", "times": "1/2", "rev-vdW-DF2": [-3.49, 0.0, 4.7, 4.6, 4.3], "r²SCAN+rVV10": [-3.69, 0.0, 4.7, 4.6, 4.5], "optB88-vdW": [-3.67, 0.0, 4.7, 4.6, 4.5], "RPBE": [-0.82, 0.0, -0.3, -1.8, -3.7]}, {"step": "Al(N(CH3)2)3* → Al(N(CH3)2)2* + N(CH3)2*", "rev-vdW-DF2": [-0.05, 0.59, 7.1, 8.2, 8.9], "r²SCAN+rVV10": [-0.08, 0.61, 6.8, 8.0, 8.8], "optB88-vdW": [0.08, 0.61, 6.8, 7.9, 8.8], "RPBE": [0.06, 0.45, 8.5, 9.4, 10.0], "bonds_at_the_saddle": "Al–N 3.06 Å", "log10_prefactor": 13.3}, {"step": "Al(N(CH3)2)2* → Al(N(CH3)2)* + N(CH3)2*", "rev-vdW-DF2": [0.41, 0.77, 6.1, 7.5, 8.5], "r²SCAN+rVV10": [0.31, 0.7, 6.8, 8.1, 9.0], "optB88-vdW": [0.51, 0.82, 5.6, 7.0, 8.1], "RPBE": [0.2, 0.62, 7.7, 8.8, 9.6], "bonds_at_the_saddle": "Al–N 2.64 Å", "log10_prefactor": 14.3}, {"step": "Al(N(CH3)2)* → Al* + N(CH3)2*", "rev-vdW-DF2": [0.8, 1.16, -0.5, 1.6, 3.0], "r²SCAN+rVV10": [0.86, 1.26, -1.6, 0.7, 2.3], "optB88-vdW": [0.84, 1.18, -0.7, 1.4, 2.9], "RPBE": [1.44, 1.75, -6.8, -3.7, -1.4], "bonds_at_the_saddle": "Al–N 2.66 Å", "log10_prefactor": 11.7}, {"step": "N(CH3)2* → CH3NCH2* + H*", "times": "3", "rev-vdW-DF2": [-0.07, 0.59, 7.7, 8.6, 9.3], "r²SCAN+rVV10": [-0.07, 0.58, 7.8, 8.7, 9.3], "optB88-vdW": [0.02, 0.69, 6.6, 7.7, 8.5], "RPBE": [0.06, 0.69, 6.6, 7.7, 8.5], "bonds_at_the_saddle": "C–H 1.56 Å", "log10_prefactor": 13.8}, {"step": "CH3NCH2* → CH3NCH2(g)", "times": "3", "rev-vdW-DF2": [1.34, 1.34, 4.5, 6.8, 8.4], "r²SCAN+rVV10": [1.48, 1.48, 3.0, 5.6, 7.4], "optB88-vdW": [1.32, 1.32, 4.7, 7.0, 8.6], "RPBE": [0.33, 0.33, 13.0, 13.1, 13.1], "log10_prefactor": 18.5}, {"step": "2 H* → H2*", "times": "3/2", "values": "as above"}, {"step": "H2* → H2(g)", "times": "3/2", "values": "as above"}, {"step": "4/13 Rh(s) + Al* → 1/13 Rh4Al13(s)", "times": "13/4", "reaction_energy_eV": {"rev-vdW-DF2": -0.19, "r²SCAN+rVV10": -0.28, "optB88-vdW": -0.17, "RPBE": -0.42}}, {"step": "1/9 Rh4Al13(s) → 4/9 RhAl(s) + Al*", "times": "9/4", "reaction_energy_eV": {"rev-vdW-DF2": -0.41, "r²SCAN+rVV10": -0.37, "optB88-vdW": -0.43, "RPBE": -0.18}}]}, {"dose": "H2", "sum": "cyclo[CCCHCHCH]* + 3/2 H2(g) → CpH(g)", "steps": [{"step": "H2(g) → H2*", "times": "3/2", "rev-vdW-DF2": [-0.52, 0.0, 5.8, 5.7, 5.7], "r²SCAN+rVV10": [-0.71, 0.0, 5.8, 5.7, 5.7], "optB88-vdW": [-0.41, 0.0, 5.8, 5.7, 5.7], "RPBE": [-0.3, 0.0, 5.8, 5.7, 5.7]}, {"step": "H2* → 2 H*", "times": "3/2", "rev-vdW-DF2": [-0.47, 0.01, 13.0, 13.1, 13.1], "r²SCAN+rVV10": [-0.49, 0.0, 13.0, 13.1, 13.1], "optB88-vdW": [-0.45, 0.03, 13.0, 13.1, 13.1], "RPBE": [-0.43, 0.02, 13.0, 13.1, 13.1], "bonds_at_the_saddle": "H–H 1.18 Å", "log10_prefactor": 13.2}, {"step": "cyclo[CCCHCHCH]* + H* → cyclo[CCHCHCHCH]*", "rev-vdW-DF2": [0.15, 0.74, 4.5, 6.0, 7.0], "r²SCAN+rVV10": [0.29, 0.8, 3.8, 5.4, 6.5], "optB88-vdW": [0.07, 0.72, 4.7, 6.1, 7.1], "RPBE": [0.25, 0.74, 4.5, 5.9, 6.9], "bonds_at_the_saddle": "C–H 1.59 Å", "log10_prefactor": 12.4}, {"step": "cyclo[CCHCHCHCH]* + H* → (Cp)*", "rev-vdW-DF2": [-0.45, 0.52, 7.6, 8.6, 9.3], "r²SCAN+rVV10": [-0.47, 0.51, 7.7, 8.7, 9.4], "optB88-vdW": [-0.44, 0.57, 7.1, 8.2, 9.0], "RPBE": [-0.54, 0.42, 8.7, 9.5, 10.1], "bonds_at_the_saddle": "C–H 1.75 Å", "log10_prefactor": 13.2}, {"step": "(Cp)* + H* → CpH*", "rev-vdW-DF2": [-0.06, 0.87, 3.2, 4.8, 5.9], "r²SCAN+rVV10": [-0.06, 0.89, 2.9, 4.6, 5.7], "optB88-vdW": [-0.05, 0.92, 2.6, 4.3, 5.5], "RPBE": [-0.08, 0.93, 2.5, 4.2, 5.4], "bonds_at_the_saddle": "C–H 1.58 Å", "log10_prefactor": 12.4}, {"step": "CpH* → CpH(g)", "rev-vdW-DF2": [1.68, 1.68, 0.9, 3.9, 6.0], "r²SCAN+rVV10": [1.94, 1.94, -1.8, 1.6, 4.0], "optB88-vdW": [1.51, 1.51, 2.7, 5.4, 7.2], "RPBE": [0.42, 0.42, 13.0, 13.1, 13.1], "log10_prefactor": 18.7}]}]}, "competing_reactions": {"fastest_steps_of_each_reactant_and_ligand": {"RhCp(CO)2*": [{"step": "RhCp(CO)2* → Rh(CO)2* + (Cp)*", "note": "Its lowest proposed path had no saddle. Any further barrier is the height of a pose on that path over the lowest one.", "rev-vdW-DF2": [-0.41, 0.0, 13.0, 13.1, 13.1], "r²SCAN+rVV10": [-0.38, 0.0, 13.0, 13.1, 13.1], "optB88-vdW": [-0.38, 0.0, 13.0, 13.1, 13.1], "RPBE": [-0.19, 0.22, 12.1, 12.5, 12.8], "log10_prefactor": 13.1}, {"step": "RhCp(CO)2* → RhCp(CO)* + CO*", "values": "as above"}, {"step": "RhCp(CO)2* → Rh(cyclo[CCHCHCHCH])(CO)2* + H*", "rev-vdW-DF2": [-0.09, 0.75, 6.2, 7.4, 8.2], "r²SCAN+rVV10": [-0.18, 0.72, 6.5, 7.6, 8.4], "optB88-vdW": [0.01, 0.88, 4.8, 6.2, 7.2], "RPBE": [0.45, 1.03, 3.3, 4.9, 6.1], "bonds_at_the_saddle": "C–H 1.57 Å", "log10_prefactor": 13.9}, {"step": "RhCp(CO)2* → RhCp(CO)2(g)", "rev-vdW-DF2": [2.64, 2.64, -9.0, -4.2, -0.9], "r²SCAN+rVV10": [2.98, 2.98, -12.6, -7.2, -3.5], "optB88-vdW": [2.59, 2.59, -8.5, -3.8, -0.5], "RPBE": [1.05, 1.05, 7.9, 9.8, 11.0], "log10_prefactor": 19.0}], "Al(N(CH3)2)3*": [{"step": "Al(N(CH3)2)3* → Al(N(CH3)2)2* + N(CH3)2*", "values": "as above"}, {"step": "Al(N(CH3)2)3* → Al(N(CH3)2)3(g)", "rev-vdW-DF2": [2.69, 2.69, -9.0, -4.1, -0.7], "r²SCAN+rVV10": [2.9, 2.9, -11.2, -6.0, -2.3], "optB88-vdW": [2.85, 2.85, -10.7, -5.5, -1.9], "RPBE": [0.83, 0.83, 10.8, 12.2, 13.1], "log10_prefactor": 19.5}], "H2*": [{"step": "H2* → 2 H*", "values": "as above"}, {"step": "H2* → H2(g)", "values": "as above"}], "(Cp)*": [{"step": "(Cp)* → cyclo[CCHCHCHCH]* + H*", "rev-vdW-DF2": [0.45, 0.97, 4.0, 5.6, 6.7], "r²SCAN+rVV10": [0.47, 0.98, 3.9, 5.5, 6.7], "optB88-vdW": [0.44, 1.0, 3.7, 5.3, 6.5], "RPBE": [0.54, 0.96, 4.2, 5.7, 6.9], "bonds_at_the_saddle": "C–H 1.75 Å", "log10_prefactor": 14.2}, {"step": "(Cp)* → CHCHCHCHCH*", "rev-vdW-DF2": [0.97, 1.66, -4.2, -1.2, 0.8], "r²SCAN+rVV10": [0.92, 1.71, -4.8, -1.7, 0.5], "optB88-vdW": [0.94, 1.7, -4.7, -1.6, 0.5], "RPBE": [1.18, 1.75, -5.2, -2.1, 0.1], "bonds_at_the_saddle": "C–C 2.14 Å", "log10_prefactor": 13.3}], "CO*": [{"step": "CO* → CO(g)", "values": "as above"}, {"step": "CO* → C* + O*", "rev-vdW-DF2": [1.41, 2.69, -16.0, -11.1, -7.7], "r²SCAN+rVV10": [1.41, 2.88, -17.9, -12.7, -9.0], "optB88-vdW": [1.26, 2.67, -15.8, -10.9, -7.5], "RPBE": [1.98, 3.08, -20.1, -14.5, -10.6], "bonds_at_the_saddle": "C–O 1.78 Å", "log10_prefactor": 12.6}], "N(CH3)2*": [{"step": "N(CH3)2* → CH3NCH2* + H*", "values": "as above"}]}, "the_precursor_alone": {"about": "One dose and purge of the precursor on the clean face at 400 °C, in rev-vdW-DF2's simulation.", "gases_given_off_less_taken_up_per_nm2": {"CO(g)": 8.0, "H2(g)": 4.5, "RhCp(CO)2(g)": -4.0}, "left_on_each_nm2": {"cyclo[CCCHCHCH]*": 2.8, "CCHCHCC*": 1.1, "Rh*": 0.51}, "one_of_its_routes": "RhCp(CO)2(g) → Rh(s) + cyclo[CCCHCHCH]* + 2 CO(g) + H2(g)", "steps": [{"step": "RhCp(CO)2(g) → RhCp(CO)2*", "values": "as above"}, {"step": "RhCp(CO)2* → Rh(CO)2* + (Cp)*", "values": "as above"}, {"step": "(Cp)* → cyclo[CCHCHCHCH]* + H*", "values": "as above"}, {"step": "cyclo[CCHCHCHCH]* → cyclo[CCCHCHCH]* + H*", "values": "as above"}, {"step": "Rh(CO)2* → Rh(CO)* + CO*", "rev-vdW-DF2": [0.37, 0.65, 6.3, 7.5, 8.4], "r²SCAN+rVV10": [0.34, 0.61, 6.8, 8.0, 8.8], "optB88-vdW": [0.32, 0.63, 6.5, 7.7, 8.5], "RPBE": [0.16, 0.62, 6.7, 7.8, 8.6], "bonds_at_the_saddle": "Rh–C 2.63 Å", "log10_prefactor": 13.3}, {"step": "Rh(CO)* → Rh* + CO*", "rev-vdW-DF2": [0.17, 0.42, 8.1, 8.8, 9.4], "r²SCAN+rVV10": [0.16, 0.38, 8.6, 9.2, 9.7], "optB88-vdW": [0.18, 0.46, 7.7, 8.5, 9.1], "RPBE": [0.15, 0.56, 6.6, 7.6, 8.4], "bonds_at_the_saddle": "Rh–C 2.50 Å", "log10_prefactor": 12.6}, {"step": "CO* → CO(g)", "times": "2", "values": "as above"}, {"step": "2 H* → H2*", "values": "as above"}, {"step": "H2* → H2(g)", "values": "as above"}, {"step": "Rh* → Rh(s)", "values": "as above"}]}, "by_thermodynamics": {"about": "Each reactant's most favourable overall reaction by itself or with the film, whatever its rate, among the calculated solids and this network's gases, by rev-vdW-DF2's free energy at 300 °C.", "RhCp(CO)2": {"reaction": "4/3 RhAl(s) + RhCp(CO)2(g) → 2/3 Al2O3(s) + 7/3 Rh(s) + 23/4 C(s) + 5/4 CH4(g)", "electronic energy, and free energy at 200, 300 and 400 °C with each gas at 1 bar, in eV": {"rev-vdW-DF2": [-7.49, -6.91, -6.79, -6.66], "r²SCAN+rVV10": [-7.96, -7.38, -7.26, -7.13], "optB88-vdW": [-7.91, -7.33, -7.21, -7.09], "RPBE": [-4.88, -4.3, -4.18, -4.06]}, "agreement": "The functionals agree on the sign at 300 °C, where they differ by up to 3.08 eV, or 48% of its mean size."}, "Al(N(CH3)2)3": {"reaction": "4 RhAl(s) + [Al(N(CH3)2)3]2(g) → 6 AlN(s) + 4 Rh(s) + 3 C(s) + 9 CH4(g)", "electronic energy, and free energy at 200, 300 and 400 °C with each gas at 1 bar, in eV": {"rev-vdW-DF2": [-10.12, -15.53, -16.48, -17.41], "r²SCAN+rVV10": [-10.77, -16.17, -17.12, -18.06], "optB88-vdW": [-11.02, -16.42, -17.38, -18.31], "RPBE": [-9.38, -14.78, -15.74, -16.67]}, "agreement": "The functionals agree on the sign at 300 °C, where they differ by up to 1.64 eV, or 10% of its mean size."}, "H2": "none"}, "decomposition_in_the_gas": {"method": "Single points in Gaussian bases in our DFT code, on PBE0-D3(BJ) structures, for the single steps that a search with the learned potential OrbMol-v2 found likeliest. Saddles have transition-state theory's rates, and bonds that break without one a ceiling, from rejoining at every collision. The rates are for 10 Pa of the vapour in 100 Pa of N2, and are forward ones alone, so less is lost where the products rejoin. Surfaces, chains and routes of several steps aren't counted, and can be far faster. Against 5 measured rates of silanes' and aluminium alkyls' eliminations at high pressure, the rates were off by a mean factor of 18.1 in ωB97M-V, 19.8 in PBE0-D3(BJ) and 86.0 in r²SCAN-D4. As free-energy barriers, in ωB97M-V, 8 differences between them of over 0.2 eV (0.68 on average) were 29% off, and 100% had the right sign. So ωB97M-V missed our pass mark (tenfold, with differences under 50% off and 85% right in sign). No transition metal's rate was checked, nor the slowing at low pressure. These rates aren't in the simulation.", "RhCp(CO)2": {"fastest_at_400_°C": "RhCp(CO)2 → RhCp(CO) + CO", "log10 of a ceiling on the calculated channels' forward rate per second at 200, 300 and 400 °C": {"ωB97M-V": [-5.1, -1.1, 1.8], "PBE0-D3(BJ)": [-8.3, -3.7, -0.5], "r²SCAN-D4": [-9.8, -5.0, -1.6], "ωB97M(2)": [-7.9, -3.4, -0.2], "CCSD(T)": [-7.0, -2.6, 0.5]}}, "Al(N(CH3)2)3": {"fastest_at_400_°C": "Al(N(CH3)2)3 → AlH(N(CH3)2)2 + CH3NCH2", "doubts": ["These are the rates of the route through single Al(N(CH3)2)3 alone, and neither the vapour's rate nor a ceiling on it: at 300 °C it's mostly oligomers, which may decompose far faster by themselves.", "Some of these results are doubtful; see the notes after them."], "log10 of the calculated channels' forward rate per second at 200, 300 and 400 °C": {"ωB97M-V": [-10.5, -5.0, -1.2], "PBE0-D3(BJ)": [-9.6, -4.3, -0.5], "r²SCAN-D4": [-8.3, -3.2, 0.4], "ωB97M(2)": [-10.5, -5.0, -1.2], "CCSD(T)": [-10.8, -5.3, -1.4]}, "notes_on_the_results": {"doubts": ["The splitting of Al2(N(CH3)2)6 isn't counted as decomposition. In ωB97M-V, under 0.1% of the formula units in 10 Pa are single Al(N(CH3)2)3 at 100 °C, and 16.8% at 400 °C. The total lacks their reactions with each other, and the oligomers' own channels."]}}, "H2": {"fastest_at_400_°C": "H2 → 2 H", "log10 of a ceiling on the calculated channels' forward rate per second at 200, 300 and 400 °C": {"ωB97M-V": [-39.8, -31.6, -25.8], "PBE0-D3(BJ)": [-38.0, -30.1, -24.5], "r²SCAN-D4": [-39.4, -31.3, -25.6], "ωB97M(2)": [-39.8, -31.6, -25.8], "CCSD(T)": [-40.2, -31.9, -26.1]}}}}, "simulated_growth": {"about": "Simulated every 25 °C. Growth is the metal's atoms a nm² in the last cycle, and counts from 0.15. It's unlimited, as in chemical vapour deposition, if it's over 30 or if a dose of the precursor by itself still deposits over a quarter as much after 200 to 1,900 s of it, on the shared steps, which lack any traps or routes that this cycle's add. That deposit may then still be changing, by tenfold or more. What one reactant deposits otherwise is named at about that share, and etching is a net loss of the metal. Such rates assume an endless supply of gas. Self-limited growth needn't be saturated, since the cycle may clear the residues that stop a reactant by itself. A window is where growth is self-limited, the metal's share of the deposit is within 9 at.% of the film's, the precursor doesn't go on depositing with its residues, and no foreign solid is named. One is named only if it's favoured at the end of every dose (in unlimited growth, of the precursor's), among the elements and the incomplete set of compounds, nearly all binary, that were calculated. The face also has to hold over one atom a nm² of each of its foreign elements, even if only in whole ligands, so a solid may be favoured within a window too. Of several, the one that gains most for each of its atoms is named, though another may be more stable. Where the cycles swing, and no solid passes that test in all of them, one that passes it in over half of them is named. Wherever growth passed those tests as self-limited, up to five cycles were also run with the precursor's dose 100 times as long, and likewise with that of any co-reactant with Al or Zn. The precursor's part of a deposit is its metal, and that co-reactant's is all the rest. Unless that part was then under 4.5 atoms a nm², or under 7.5 times the usual growth, whole runs followed with the dose 10 and 100 times as long, and one that swings gives its mean. A rise from one length to the next is steep if each usual dose's length adds over 0.15 atoms a nm², and over a quarter of the usual growth. Growth doesn't count as self-limited where that part passes 45 atoms a nm² (80 for the precursor on a metal, with a co-reactant of Si or B, or with one of Al or Zn where the precursor alone deposits under 0.15) with or after a steep rise, even if it then levels off. Where the hundredfold dose gave under 45, but over 13.5 and over 22.5 times the usual growth, a dose 1,000 times as long was run too, which counts only if its own rise is steep. All those runs start from the clean face, which a longer dose can poison sooner, so a rise can be missed. The amounts are given up to 400 °C, and not for the further runs. All four functionals put every checked deposition from a halide, a carbonyl or RuO4 too far uphill, by about half of its enthalpy's mean size, so a lack of growth, or etching, may be false even where they agree.", "doubt": "The precursor's carbon has no sink in the model's main runs, so any that stays shuts the face, and limits the growth by assumption. A lack of deposition by the precursor alone, or a window's upper end, is therefore no sign that it's stable. In the other limit, if its carbon can also become graphite with no barrier, which may be too easy, the precursor alone first goes on depositing at 475 °C in rev-vdW-DF2. Only bare C atoms and chains become graphite, so any other fragments can jam the face, and delay that by over 100 K. Growth counts as self-limited at 450 to 500 °C in optB88-vdW, but may not be saturated, since at up to 100 K less the deposit rises steeply with a longer dose. At 75 to 125 and 225 to 350 °C in rev-vdW-DF2; 150 and 275 to 400 °C in r²SCAN+rVV10; 325 to 375 °C in optB88-vdW the cycles don't settle, but swing, and their mean is given. Such swings need the model's uniform layer, and may not be real. In rev-vdW-DF2 at 375 to 400 °C a dose converts or removes nearly all of the main solid in the one layer within reach, so with a deeper reach it might go on. Whether rev-vdW-DF2 has a window rests on which adsorbates are assumed to crowd each other.", "rev-vdW-DF2": {"outcomes": {"50 °C": "no growth of RhAl, with solid Al2O3 favoured", "75 °C": "self-limited growth", "100 °C": "self-limited growth, with solid AlN favoured", "125 to 225 °C": "self-limited growth, with solid C favoured", "250 to 300 °C": "self-limited growth", "325 °C": "growth; the deposit rises steeply with a longer dose of Al(N(CH3)2)3, to several layers", "350 °C": "growth, off the film's composition; the deposit rises steeply with a longer dose of Al(N(CH3)2)3, to several layers", "375 °C": "growth, off the film's composition; a dose converts or removes nearly all of the main solid within reach, so the amounts may depend on that assumed depth; the deposit rises steeply with a longer dose of Al(N(CH3)2)3, to several layers", "400 °C": "growth, off the film's composition; a dose converts or removes nearly all of the main solid within reach, so the amounts may depend on that assumed depth; the co-reactant by itself, from the clean face, goes on depositing its own metal", "425 °C": "the cycles deposit an excess of the co-reactant's metal, off the film's composition; a dose converts or removes nearly all of the main solid within reach, so the amounts may depend on that assumed depth; the co-reactant by itself, from the clean face, goes on depositing its own metal", "450 °C": "growth, off the film's composition; a dose converts or removes nearly all of the main solid within reach, so the amounts may depend on that assumed depth; the co-reactant by itself, from the clean face, goes on depositing its own metal", "475 °C": "growth; the co-reactant by itself, from the clean face, goes on depositing its own metal", "500 °C": "self-limited growth, off the film's composition; a dose converts or removes nearly all of the main solid within reach, so the amounts may depend on that assumed depth", "525 to 575 °C": "self-limited growth", "600 to 650 °C": "growth; the co-reactant by itself, from the clean face, goes on depositing its own metal"}, "°C": [100, 150, 200, 250, 300, 350, 400], "Rh in a cycle": [0.18, 0.91, 3.8, 4.2, 5.7, 7.2, 9.9], "Al in a cycle": [0.18, 0.91, 3.8, 4.2, 5.8, 11, 33], "Rh from the precursor alone, with no sink for its carbon": [0.0053, 0.014, 0, 0, 0, 0, 0], "Rh from the precursor alone, if its residues can form solids, and its carbon graphite, with no barrier": [0.0053, 0.014, 0, 0, 0, 0, 0], "atoms from Al(N(CH3)2)3 alone, in one dose after a long exposure of the clean face": [0, 0.0061, 0, 0.0066, 0.05, 0.56, 4.0], "atoms a nm² in a cycle with longer doses of Al(N(CH3)2)3": {"325 °C": {"times as long": [1, 10, 100], "Rh": [6.6, 9.7, 15], "Al": [7.6, 24, 68]}, "350 °C": {"times as long": [1, 10, 100], "Rh": [7.2, 12, 15], "Al": [11, 40, 100]}, "375 °C": {"times as long": [1, 10, 100], "Rh": [9.9, 13, 15], "Al": [27, 60, 200]}}, "still_changing_in_the_last_cycle": "50 °C", "where_the_layer_swings_from_cycle_to_cycle_so_that_the_last_ones'_mean_is_given": "75 to 125, 225 to 350, 450 and 500 to 525 °C", "C left in broken ligands by its first dose": [0.045, 2.4, 19, 20, 20, 20, 20], "at_50_°C_where_the_cycles_give_no_growth": {"left_on_each_nm2": {"RhCp(CO)*": 2.2, "H*": 1.0, "Al(Cp)*": 0.96, "Al(N(CH3)2)2*": 0.94}, "most_limiting_step": "The face is still slowly filling with C, of which the doses remove less than they bring."}}, "r²SCAN+rVV10": {"outcomes": {"50 to 75 °C": "no growth of RhAl, with solid Al2O3 favoured", "100 °C": "self-limited growth", "125 °C": "self-limited growth, with solid AlN favoured", "150 to 250 °C": "self-limited growth, with solid C favoured", "275 to 375 °C": "self-limited growth", "400 to 425 °C": "growth; the deposit rises steeply with a longer dose of Al(N(CH3)2)3, to several layers", "450 to 550 °C": "growth, off the film's composition; a dose converts or removes nearly all of the main solid within reach, so the amounts may depend on that assumed depth; the co-reactant by itself, from the clean face, goes on depositing its own metal", "575 to 600 °C": "self-limited growth, off the film's composition; a dose converts or removes nearly all of the main solid within reach, so the amounts may depend on that assumed depth", "625 °C": "self-limited growth, off the film's composition", "650 °C": "self-limited growth"}, "°C": [100, 150, 200, 250, 300, 350, 400], "Rh in a cycle": [0.23, 2.1, 2.9, 4.0, 4.2, 4.3, 5.5], "Al in a cycle": [0.23, 2.1, 2.9, 4.0, 4.2, 4.4, 6.6], "Rh from the precursor alone, with no sink for its carbon": [0, 0.029, 0, 0, 0, 0, 0], "Rh from the precursor alone, if its residues can form solids, and its carbon graphite, with no barrier": [0, 0.029, 0, 0, 0, 0, 0], "atoms from Al(N(CH3)2)3 alone, in one dose after a long exposure of the clean face": [0, 0, 0, 0, 0, 0.037, 0.41], "atoms a nm² in a cycle with longer doses of Al(N(CH3)2)3": {"400 °C": {"times as long": [1, 10, 100], "Rh": [5.5, 8.1, 8.3], "Al": [6.6, 26, 60]}}, "where_the_layer_swings_from_cycle_to_cycle_so_that_the_last_ones'_mean_is_given": "100 to 150, 275 to 400 and 475 to 650 °C", "C left in broken ligands by its first dose": [0.5, 2.1, 14, 20, 20, 20, 20], "at_75_°C_where_the_cycles_give_no_growth": {"left_on_each_nm2": {"H*": 4.8, "Al(Cp)*": 2.8, "RhCp(CO)*": 2.4, "Al(N(CH3)2)*": 0.57}}}, "optB88-vdW": {"outcomes": {"50 to 150 °C": "no growth of RhAl", "175 °C": "self-limited growth", "200 °C": "self-limited growth, with solid AlN favoured", "225 °C": "self-limited growth, with solid C favoured", "250 to 300 °C": "self-limited growth, off the film's composition", "325 to 375 °C": "self-limited growth", "400 °C": "growth, off the film's composition; a dose converts or removes nearly all of the main solid within reach, so the amounts may depend on that assumed depth; the deposit rises steeply with a longer dose of Al(N(CH3)2)3, to several layers", "425 °C": "growth, off the film's composition; a dose converts or removes nearly all of the main solid within reach, so the amounts may depend on that assumed depth; the co-reactant by itself, from the clean face, goes on depositing its own metal", "450 to 650 °C": "self-limited growth"}, "°C": [100, 150, 200, 250, 300, 350, 400], "Rh in a cycle": [0, 0.078, 1.8, 4.0, 4.0, 5.7, 9.2], "Al in a cycle": [0, 0.078, 1.8, 1.7, 1.6, 6.4, 17], "Rh from the precursor alone, with no sink for its carbon": [0, 0.0097, 0.0089, 0, 0, 0, 0], "Rh from the precursor alone, if its residues can form solids, and its carbon graphite, with no barrier": [0, 0.0097, 0.0089, 0, 0, 0, 0], "atoms from Al(N(CH3)2)3 alone, in one dose after a long exposure of the clean face": [0, 0, 0, 0.015, 0.015, 0.26, 1.7], "atoms a nm² in a cycle with longer doses of Al(N(CH3)2)3": {"300 °C": {"times as long": [1, 10, 100], "Rh": [4.0, 5.0, 7.7], "Al": [1.6, 5.5, 16]}, "325 °C": {"times as long": [1, 10, 100], "Rh": [4.5, 5.8, 8.1], "Al": [4.5, 9.0, 27]}, "350 °C": {"times as long": [1, 10, 100], "Rh": [5.7, 7.4, 9.6], "Al": [6.4, 15, 34]}, "375 °C": {"times as long": [1, 10, 100], "Rh": [6.8, 8.2, 10], "Al": [8.5, 24, 52]}, "400 °C": {"times as long": [1, 10, 100], "Rh": [9.2, 14, 16], "Al": [17, 62, 130]}}, "still_changing_in_the_last_cycle": "75 and 150 °C", "where_the_layer_swings_from_cycle_to_cycle_so_that_the_last_ones'_mean_is_given": "325 to 375 °C", "C left in broken ligands by its first dose": [0.0078, 0.15, 2.9, 19, 20, 20, 20], "at_150_°C_where_the_cycles_give_no_growth": {"left_on_each_nm2": {"Rh(Cp)*": 3.9, "Al(Cp)*": 3.1}, "most_limiting_step": "Rh(Cp)* → Rh(cyclo[CCHCHCHCH])* + H*, in the dose and purge of Al(N(CH3)2)3. Its barrier on the bare face is 1.47 eV. Made ten times faster both ways, it raises the growth a few cycles later from 0.078 to 0.4, the most of 15 tried that pile up no residue. Over the last 20 of 200 more cycles the mean growth is 0.4 with that haste, and 0.078 without."}}, "RPBE": {"outcomes": {"50 to 200 °C": "no growth of RhAl", "225 °C": "self-limited growth, off the film's composition", "250 to 275 °C": "self-limited growth, off the film's composition, with solid C favoured", "300 to 325 °C": "self-limited growth, with solid C favoured", "350 to 375 °C": "self-limited growth, off the film's composition, with solid C favoured", "400 to 450 °C": "self-limited growth, off the film's composition", "475 to 550 °C": "self-limited growth, off the film's composition, with solid C favoured", "575 to 650 °C": "self-limited growth, off the film's composition"}, "°C": [100, 150, 200, 250, 300, 350, 400], "Rh in a cycle": [0, 0, 0.024, 0.76, 1.3, 2.3, 2.9], "Al in a cycle": [0, 0, 0, 0, 1.1, 0.79, 0.14], "Rh from the precursor alone, with no sink for its carbon": [0, 0, 0, 0.0091, 0, 0, 0], "Rh from the precursor alone, if its residues can form solids, and its carbon graphite, with no barrier": [0, 0, 0, 0.0091, 0, 0, 0.0072], "C left in broken ligands by its first dose": [0.0066, 0.12, 0.48, 1.8, 11, 15, 15], "at_200_°C_where_the_cycles_give_no_growth": {"left_on_each_nm2": {"Rh(Cp)*": 2.8, "Al(Cp)*": 0.85, "Rh*": 0.61}, "most_limiting_step": "The face is still slowly filling with C, of which the doses remove less than they bring."}}, "rev-vdW-DF2, if every adsorbate crowds every other": {"50 to 100 °C": "no growth of RhAl", "125 to 650 °C": "self-limited growth, off the film's composition"}}, "one_simulated_cycle": {"about": "The mean of the last 32 of the 100 cycles, which swing, of rev-vdW-DF2's simulation at 275 °C, on each nm². Only the largest amounts are given.", "doses": [{"dose": "RhCp(CO)2", "gases_given_off_less_taken_up": {"CO(g)": 9.6, "RhCp(CO)2(g)": -4.8, "H2(g)": 3.0, "AlCp(g)": 0.21}, "left_after_its_purge": {"cyclo[CCCHCHCH]*": 3.9, "Al(Cp)*": 2.6, "Rh*": 0.18}, "change_in_solids": {"RhAl(s)": 3.0, "Rh(s)": 1.7, "Rh2Al5(s)": -0.022}}, {"dose": "Al(N(CH3)2)3", "gases_given_off_less_taken_up": {"CH3NCH2(g)": 13, "H2(g)": 11, "Al(N(CH3)2)3(g)": -2.7, "HCN(g)": 2.3, "[Al(N(CH3)2)3]2(g)": -1.9, "Al(N(CH3)2)2Cp(g)": 1.1, "C2H2(g)": 0.44}, "left_after_its_purge": {"cyclo[CCCHCHCH]*": 3.4, "Al*": 2.5, "Al(Cp)*": 2.1, "Al(N(CH3)2)*": 1.7, "C2*": 0.52, "Rh*": 0.079}, "change_in_solids": {"RhAl(s)": 1.5, "Rh(s)": -1.5, "Rh2Al5(s)": 0.024}}, {"dose": "H2", "gases_given_off_less_taken_up": {"H2(g)": -4.6, "CpH(g)": 3.2, "HCN(g)": 1.5, "CH4(g)": 1.5, "C2H4(g)": 0.58, "AlCp(g)": 0.21, "HN(CH3)2(g)": 0.15}, "left_after_its_purge": {"Al*": 4.5, "Al(Cp)*": 1.1, "cyclo[CCCHCHCH]*": 0.91}, "change_in_solids": {"RhAl(s)": 0.3, "Rh(s)": -0.25}}]}, "simulated_window_up_to_400_°C": {"rev-vdW-DF2": "75 and 250 to 300 °C", "r²SCAN+rVV10": "100 and 275 to 375 °C", "optB88-vdW": "175 and 325 to 375 °C", "RPBE": "none", "agreement": "The functionals disagree on whether there is one.", "rev-vdW-DF2, if every adsorbate crowds every other": "none", "what the precursor's own deposition leaves of each window if its carbon can also become graphite with no barrier": {"rev-vdW-DF2": "75 and 250 to 300 °C", "r²SCAN+rVV10": "100 and 275 to 375 °C", "optB88-vdW": "175 and 325 to 375 °C"}, "caveat": "Within rev-vdW-DF2's window, a long dose of the precursor by itself favours solid C. It might go on decomposing on that solid, which the model can't show, so a real window may end far lower.", "solids_within_a_cycle": "At 275 °C, in most or all of the last cycles, rev-vdW-DF2 favours solid C after RhCp(CO)2, by 0.81 eV an atom; and C after Al(N(CH3)2)3, by 1.04 eV an atom. The model keeps such atoms on top, for another dose to remove, so a real film may be less pure, or that solid.", "self-limited growth, without the window's other conditions": {"rev-vdW-DF2": "75 to 300 °C", "r²SCAN+rVV10": "100 to 375 °C", "optB88-vdW": "175 to 375 °C", "RPBE": "225 to 400 °C"}}}